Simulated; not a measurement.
{"material": "amorphous SiO₂/largely crystalline HfO₂ with an oxide layer of 75% Y and 25% Ti", "family": "dipole layers between amorphous silica and largely crystalline hafnia", "design": {"dopant": "Ti", "codopant": "Y", "share": 75}, "added_cations_1e14_per_cm2": {"Ti": 1.81, "Y": 5.44}, "method": "Learned potentials made this structure. NEP89 quenched the two films, and PET-MAD relaxed them, and then, with every mass set to 25 u, melted the middle of the stack at 5000 K, held it at 3200 K for 4.5 ps, cooled it to 1400 K in 9 ps and then to 100 K, and relaxed it. r²SCAN at 500 eV (PAW, Γ point, dipole correction) then relaxed it for up to 12 steps, towards 0.12 eV/Å. Atoms tagged 0 stayed where the potentials put them, and those tagged 2 moved as one body. The undoped stacks' and crystalline oxides' values were calculated beforehand in the DFT code, with the same PAW files. A threshold shift is the vacuum step of a blank, which is the same stack with a layer of HfO₂, less this stack's.", "check_against_measurements": "This method missed its check: for six elements, differences between mean shifts were 0.32 V off, where 0.25 was allowed and predicting no change gives 0.44. That supports a large change's direction, and not its size. The other quantities are unchecked. Measured with Ti alone, in other stacks: about +0.25 V for 1 nm of its oxide (Maeng et al., Applied Physics Letters 96, 082905, 2010). Measured with Y alone, in other stacks: −0.14 V for 0.1 nm of its oxide, and −0.22 V for 0.7 nm (Zheng et al., IEEE Transactions on Electron Devices, 2022).", "limits": "There is no silicon channel, gate metal or fixed charge, and the layer was put at the interface by hand. The potentials have no explicit long-range electrostatics. PET-MAD's energies favour large dipoles more than r²SCAN's do, so it probably exaggerates differences between layers. The slab's free faces can set its gap. The melt's height is fixed by an assumed volume for each oxide, which the added thickness mostly repeats.", "note": "This is one small glass. Its step scatters from glass to glass by 0.6 to 1.2 V, depending on the layer, so only the mean of many is a prediction. A state's shares are as the DFT code divides it among the atoms, and another division would give other shares.", "zero_of_the_shifts": "The blank only adds HfO₂ to HfO₂, which should shift nothing, yet its vacuum step lies 0.26 ± 0.05 V from that of the stack with no layer, for an unknown cause. So the zero of these shifts is unsure by about that much, and those from the blank were mostly more negative than the measured ones. This layer's mean shift is negative from the blank and positive from the stack with no layer, so the calculation doesn't show which way it moves a threshold.", "threshold_shift_of_all_cells_V": {"mean": -0.217, "standard_error": 0.07, "cells": 128, "mean_from_the_stack_with_no_layer": 0.047}, "r2SCAN": {"vacuum_step_hafnia_less_silica_eV": -2.809, "slab_gap_eV": 3.357, "highest_filled_state_shares": {"Si": 0.03, "O": 0.94, "Hf": 0.0, "Ti": 0.01, "Y": 0.02}, "lowest_empty_state_shares": {"Si": 0.0, "O": 0.39, "Hf": 0.6, "Ti": 0.0, "Y": 0.0}, "threshold_shift_V": 0.956, "largest_force_left_eV_per_angstrom": 0.075, "dopants": {"Ti": {"effective_coordination_number": 4.43, "oxygen_bond_angstrom": 1.875, "share_of_its_oxygens_on_Si": 0.3, "share_of_its_oxygens_on_Hf": 0.8}, "Y": {"effective_coordination_number": 5.26, "oxygen_bond_angstrom": 2.257, "share_of_its_oxygens_on_Si": 0.21, "share_of_its_oxygens_on_Hf": 0.71}}, "Si_O_Si_bridges": 44, "oxygens_on_one_Si": 8, "O_O_bonds": 0}, "structure_from_the_learned_potentials": {"cell_angstrom": [10.5, 10.5, 29.0], "elements": "Si Si Si O O O O O Si O O O O O O O O O Si O Si O O O Si O O O O O Si O Si O O Si Si O Si Si Si O O O Si O O O Si O O Si O Si Si O O O O O O O O Si O O O Si Si O Si Si Hf O O Hf Hf O Hf O O O O O O Hf O Hf O Hf Hf O O Hf Hf O O O O Hf O O Hf O O O O Hf Hf Hf O Hf O O O O O Hf O O O O O Hf O Hf Hf O Hf O O O Hf O Hf O O O O O Hf O O O Ti O O O O Y O Y Ti O O O Y O Y Y Y O O O O", "tags": "101000110010010110110100101010110101100011110110011011010001100101011000122122212221121222221212122211121121112211112121112121221111222221211121111111111111111111111", "positions_angstrom": [[4.525, 6.864, 10.921], [5.356, 6.507, 5.784], [5.551, 1.536, 9.135], [4.18, 5.397, 5.623], [1.628, 4.806, 5.552], [1.114, 8.47, 7.718], [4.651, 2.224, 10.301], [4.832, 3.711, 12.341], [8.049, 5.33, 5.996], [6.78, 2.412, 8.449], [1.986, 4.43, 12.568], [6.089, 2.103, 5.932], [2.906, 4.525, 7.847], [3.613, 1.45, 12.806], [0.042, 10.028, 5.919], [8.296, 2.788, 11.105], [5.292, 6.415, 12.33], [6.75, 5.894, 5.191], [3.003, 5.568, 9.081], [6.254, 9.157, 12.148], [1.043, 8.726, 6.126], [5.354, 7.78, 9.823], [2.514, 9.02, 5.567], [9.442, 9.755, 8.252], [0.387, 2.141, 9.299], [4.476, 9.098, 7.47], [3.153, 7.644, 11.259], [7.927, 3.803, 6.504], [2.297, 9.893, 12.102], [8.487, 1.21, 6.701], [9.092, 3.964, 10.312], [1.582, 2.908, 10.155], [0.017, 8.71, 8.876], [10.228, 4.426, 11.368], [3.513, 2.834, 5.91], [3.135, 10.494, 13.325], [9.22, 1.489, 11.585], [0.571, 7.324, 5.466], [4.574, 1.642, 6.283], [4.758, 7.742, 8.304], [4.782, 2.176, 11.924], [10.261, 1.129, 10.394], [6.232, 0.245, 9.887], [6.085, 1.305, 12.289], [0.358, 5.767, 5.904], [9.788, 3.289, 9.007], [1.003, 9.075, 10.094], [5.62, 6.753, 7.367], [9.351, 6.058, 8.43], [1.691, 5.466, 10.018], [8.48, 5.254, 9.591], [4.083, 9.208, 5.889], [4.233, 5.433, 10.163], [1.324, 4.288, 11.102], [9.804, 0.37, 7.123], [9.701, 7.39, 9.243], [4.896, 7.964, 5.165], [0.142, 5.61, 7.525], [4.504, 1.344, 7.888], [8.293, 0.184, 11.696], [4.177, 5.214, 14.376], [0.369, 1.413, 7.828], [4.37, 0.25, 5.466], [5.312, 4.953, 13.205], [9.456, 5.36, 5.169], [0.694, 7.728, 12.285], [3.315, 7.041, 8.47], [1.758, 8.512, 11.421], [6.692, 0.019, 11.469], [8.207, 6.273, 7.316], [3.06, 4.377, 6.224], [7.349, 2.369, 6.913], [6.282, 7.736, 17.472], [9.86, 5.229, 23.779], [6.364, 8.036, 23.834], [8.244, 10.313, 19.716], [1.114, 9.187, 23.403], [9.862, 10.479, 23.78], [8.111, 3.936, 23.408], [6.771, 4.719, 13.786], [1.112, 7.717, 22.013], [1.11, 5.193, 21.821], [2.861, 5.229, 23.774], [1.595, 2.973, 15.254], [1.977, 7.306, 14.773], [2.862, 1.353, 22.304], [9.723, 8.11, 16.55], [8.114, 9.186, 23.408], [6.359, 2.786, 23.835], [6.361, 1.35, 22.31], [1.112, 3.937, 23.403], [8.11, 2.465, 22.021], [4.179, 7.741, 16.335], [2.863, 6.603, 22.305], [7.877, 5.118, 19.652], [4.62, 10.442, 21.822], [4.411, 1.288, 18.114], [2.863, 8.039, 23.83], [4.617, 5.193, 21.823], [4.612, 3.937, 23.405], [3.008, 4.008, 19.314], [2.963, 6.447, 20.175], [1.199, 0.038, 19.656], [8.113, 7.716, 22.019], [1.131, 1.19, 18.03], [8.018, 6.318, 18.008], [8.111, 5.19, 21.824], [3.095, 7.771, 18.276], [9.7, 7.532, 18.381], [0.396, 1.33, 14.608], [4.615, 7.717, 22.016], [9.86, 1.351, 22.307], [4.973, 8.816, 18.659], [9.625, 1.761, 16.13], [9.788, 6.034, 20.061], [6.364, 6.377, 20.212], [8.111, 10.441, 21.825], [1.793, 4.907, 14.557], [6.361, 5.227, 23.782], [9.832, 1.231, 20.074], [6.681, 9.062, 16.016], [1.166, 6.785, 18.375], [1.11, 10.442, 21.821], [9.856, 2.282, 18.058], [9.865, 8.038, 23.831], [4.424, 0.013, 19.63], [4.616, 9.187, 23.405], [1.11, 2.466, 22.014], [1.298, 5.21, 19.618], [5.037, 3.709, 16.927], [6.378, 0.791, 20.07], [8.325, 3.575, 18.393], [6.363, 6.6, 22.308], [4.613, 2.467, 22.015], [9.861, 6.602, 22.306], [6.362, 10.477, 23.784], [2.863, 10.479, 23.773], [8.147, 0.904, 18.037], [2.86, 2.789, 23.829], [2.12, 9.044, 17.069], [4.626, 5.101, 19.774], [2.815, 1.173, 20.262], [9.862, 2.788, 23.832], [7.819, 8.772, 18.531], [2.864, 8.679, 15.444], [6.247, 6.296, 15.971], [6.174, 3.829, 19.757], [2.747, 5.024, 16.477], [10.102, 9.189, 19.52], [10.314, 7.827, 14.171], [2.708, 9.209, 19.667], [6.338, 2.348, 18.21], [4.57, 5.33, 16.277], [4.685, 6.225, 18.113], [8.164, 7.339, 14.143], [0.601, 3.831, 18.349], [2.712, 2.856, 17.404], [4.137, 9.406, 14.042], [8.186, 5.5, 15.13], [6.114, 8.124, 13.972], [8.63, 9.973, 16.274], [10.412, 5.492, 14.737], [9.941, 10.041, 14.607], [10.041, 1.84, 12.935], [2.117, 0.137, 14.619]]}, "structure_after_r2SCAN": {"cell_angstrom": [10.5, 10.5, 29.0], "elements": "Si Si Si O O O O O Si O O O O O O O O O Si O Si O O O Si O O O O O Si O Si O O Si Si O Si Si Si O O O Si O O O Si O O Si O Si Si O O O O O O O O Si O O O Si Si O Si Si Hf O O Hf Hf O Hf O O O O O O Hf O Hf O Hf Hf O O Hf Hf O O O O Hf O O Hf O O O O Hf Hf Hf O Hf O O O O O Hf O O O O O Hf O Hf Hf O Hf O O O Hf O Hf O O O O O Hf O O O Ti O O O O Y O Y Ti O O O Y O Y Y Y O O O O", "tags": "101000110010010110110100101010110101100011110110011011010001100101011000122122212221121222221212122211121121112211112121112121221111222221211121111111111111111111111", "positions_angstrom": [[4.469, 6.895, 10.907], [5.356, 6.507, 5.784], [5.537, 1.578, 9.12], [4.18, 5.397, 5.623], [1.628, 4.806, 5.552], [1.114, 8.47, 7.718], [4.666, 2.348, 10.252], [4.716, 3.739, 12.396], [8.049, 5.33, 5.996], [6.78, 2.412, 8.449], [1.86, 4.505, 12.523], [6.089, 2.103, 5.932], [2.906, 4.525, 7.847], [3.456, 1.461, 12.567], [0.042, 10.028, 5.919], [8.175, 2.818, 11.039], [5.236, 6.445, 12.314], [6.75, 5.894, 5.191], [2.972, 5.574, 9.067], [6.12, 9.233, 12.158], [1.043, 8.726, 6.126], [5.333, 7.786, 9.83], [2.514, 9.02, 5.567], [9.442, 9.755, 8.252], [0.325, 2.155, 9.278], [4.476, 9.098, 7.47], [3.125, 7.715, 11.286], [7.927, 3.803, 6.504], [1.994, 9.83, 12.25], [8.487, 1.21, 6.701], [8.998, 3.979, 10.253], [1.502, 2.93, 10.145], [0.017, 8.71, 8.876], [10.136, 4.444, 11.301], [3.513, 2.834, 5.91], [2.959, 10.601, 13.26], [9.114, 1.541, 11.524], [0.571, 7.324, 5.466], [4.574, 1.642, 6.283], [4.758, 7.742, 8.304], [4.703, 2.242, 11.864], [10.157, 1.145, 10.356], [6.162, 0.286, 9.908], [5.987, 1.373, 12.308], [0.358, 5.767, 5.904], [9.716, 3.291, 8.967], [0.987, 9.103, 10.095], [5.62, 6.753, 7.367], [9.351, 6.058, 8.43], [1.635, 5.495, 9.973], [8.415, 5.282, 9.559], [4.083, 9.208, 5.889], [4.168, 5.451, 10.188], [1.23, 4.328, 11.049], [9.804, 0.37, 7.123], [9.712, 7.384, 9.249], [4.896, 7.964, 5.165], [0.142, 5.61, 7.525], [4.504, 1.344, 7.888], [8.196, 0.239, 11.737], [3.954, 5.366, 14.28], [0.369, 1.413, 7.828], [4.37, 0.25, 5.466], [5.173, 5.017, 13.214], [9.456, 5.36, 5.169], [0.593, 7.548, 12.154], [3.315, 7.041, 8.47], [1.66, 8.461, 11.42], [6.593, 0.079, 11.486], [8.207, 6.273, 7.316], [3.06, 4.377, 6.224], [7.349, 2.369, 6.913], [6.004, 7.936, 17.375], [9.57, 5.443, 23.535], [6.073, 8.25, 23.59], [7.971, 10.517, 19.482], [0.823, 9.401, 23.16], [9.572, 10.693, 23.536], [7.82, 4.15, 23.164], [6.576, 4.781, 13.924], [0.822, 7.931, 21.769], [0.82, 5.407, 21.577], [2.57, 5.443, 23.531], [1.374, 3.194, 15.159], [1.701, 7.522, 14.682], [2.572, 1.568, 22.061], [9.428, 8.339, 16.371], [7.823, 9.4, 23.164], [6.068, 3.0, 23.591], [6.07, 1.564, 22.066], [0.821, 4.151, 23.159], [7.819, 2.68, 21.778], [3.854, 7.929, 16.225], [2.572, 6.817, 22.061], [7.599, 5.306, 19.406], [4.33, 10.656, 21.578], [4.134, 1.48, 17.882], [2.572, 8.253, 23.586], [4.327, 5.408, 21.579], [4.322, 4.151, 23.161], [2.692, 4.203, 19.144], [2.68, 6.644, 19.953], [0.938, 0.243, 19.395], [7.822, 7.93, 21.775], [0.858, 1.409, 17.779], [7.786, 6.471, 17.731], [7.82, 5.404, 21.581], [2.809, 7.978, 18.148], [9.425, 7.754, 18.182], [0.257, 1.509, 14.508], [4.324, 7.932, 21.773], [9.569, 1.565, 22.064], [4.684, 9.036, 18.502], [9.361, 1.929, 15.906], [9.488, 6.245, 19.847], [6.099, 6.568, 19.956], [7.821, 10.655, 21.581], [1.544, 5.122, 14.438], [6.071, 5.441, 23.538], [9.555, 1.458, 19.829], [6.412, 9.238, 15.928], [0.873, 6.997, 18.179], [0.82, 10.656, 21.577], [9.57, 2.466, 17.827], [9.574, 8.253, 23.587], [4.144, 0.236, 19.412], [4.325, 9.401, 23.162], [0.819, 2.68, 21.77], [0.998, 5.412, 19.388], [4.723, 3.967, 16.886], [6.101, 1.02, 19.837], [8.026, 3.765, 18.118], [6.073, 6.815, 22.065], [4.322, 2.682, 21.772], [9.571, 6.816, 22.063], [6.072, 10.691, 23.54], [2.573, 10.694, 23.53], [7.868, 1.048, 17.777], [2.569, 3.003, 23.585], [1.82, 9.291, 16.986], [4.344, 5.24, 19.544], [2.521, 1.408, 20.017], [9.572, 3.003, 23.588], [7.521, 8.877, 18.493], [2.567, 8.904, 15.356], [5.933, 6.542, 15.838], [5.919, 4.005, 19.56], [2.456, 5.277, 16.36], [9.832, 9.428, 19.282], [10.07, 7.973, 13.944], [2.438, 9.422, 19.532], [6.067, 2.53, 17.974], [4.274, 5.571, 16.16], [4.412, 6.456, 17.973], [7.931, 7.526, 14.102], [0.281, 4.037, 18.147], [2.451, 3.052, 17.222], [3.952, 9.539, 14.001], [7.982, 5.738, 15.196], [5.839, 8.193, 13.95], [8.365, 10.184, 15.943], [10.168, 5.686, 14.65], [9.867, 10.186, 14.437], [9.95, 1.994, 12.833], [2.03, 0.413, 14.589]]}, "run_times": ["melt and quench of 2 cells with the learned potential PET-MAD, 64 runs (165 atoms): 2,120 to 9,281 s each on 4 vCPUs (AMD EPYC, Intel Xeon).", "r²SCAN relaxation, 128 runs (165 atoms): 113 to 1,138 s each on 16 vCPUs (AMD EPYC, Intel Xeon).", "HSE06 single point, 4 runs (165 atoms): 720 to 931 s each on 16 vCPUs (Intel Xeon)."]}